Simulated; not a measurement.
{"formula": "Rb2NpBr6", "space_group": "P4/mnc", "property": "altermagnetism and spin splitting", "method": {"name": "r²SCAN+U (U = 1 eV on Np)", "program": "dft", "known_error": "Its classing of a given order agreed with a second analysis for all 137 antiferromagnets in our tests, and r²SCAN overstated the largest splitting by 40% in the one metal that we set against photoemission (Yang et al., arXiv:2405.12575)."}, "notes": ["These values belong to the calculated collinear order, which may well not be the real one, and another order would have others.", "The remaining notes are on the crystal's structure and ground state.", "The moments on neptunium are the spins alone, without the orbital moment, which opposes the spin and is usually as large or larger. The real moments on neptunium, and their order, may be quite different, or they may vanish.", "With spin–orbit coupling a gap in r²SCAN+U is usually too narrow, so it needn't be nearer the real one than the gap without.", "r²SCAN+U can choose the wrong magnetic order, or give one to a crystal that really has none."], "caution": "The crystal's structure or ground state is in some doubt; see the notes after the results.", "values": {"is_altermagnet": true, "largest_spin_moment_within_a_sphere_μB": 2.98, "wave_type": "g", "mean_splitting_in_the_top_1_eV_of_filled_states_eV": 0.008, "mean_splitting_in_the_bottom_1_eV_of_empty_states_eV": 0.0, "largest_splitting_in_those_filled_states_eV": 0.074, "is_clearly_below_other_sorts_of_order": false, "best_other_order_less_best_altermagnet_meV_per_magnetic_atom": null}, "structure": {"cell": {"a": 7.666, "c": 11.422}, "sites": [["Rb", "4d", 0, 0.5, 0.25], ["Np", "2a", 0, 0, 0], ["Br", "4e", 0, 0, 0.2435], ["Br", "8h", 0.1992, 0.3002, 0]], "relaxed_in": "r²SCAN+U (U = 1 eV on Np)", "starting_structure": "a guess, made by putting other elements into another crystal's structure, and relaxing or resizing it with learned potentials"}, "ground_state": {"method": "r²SCAN+U", "program": "dft", "energy_above_hull_meV_per_atom": 0, "magnetic_order": "antiferromagnetic", "kind_of_order_is_decided_in_this_method": false}, "notes_on_the_results": {"notes": ["In the calculated order, spins are parallel out to 7.67 Å, and opposed in all of the Np–Np pairs at 7.87 Å and in none at 10.84 Å. The real crystal's pattern can be another.", "It is an altermagnet, of g-wave type. No translation or inversion takes one spin's atoms to the other's, but a twofold rotation does. So the two spins' bands are split, with a sign that changes across four surfaces through Γ. Of the orders that were searched, the best that isn't an altermagnet came out no higher than it. That compares the best order of each sort on the structure and k-points of the search's rougher runs, and so leaves out what each gains by relaxing. An order that alternates from cell to cell is no altermagnet. For each of the 5 distinct ways to double the cell, the one that is most like this order was also run, with no atom moved from this order's own relaxed structure. The lowest of those, which alternates across the (110) planes, lies within 0.5 meV per Np of it, which is too close to rank.", "The splittings leave out spin–orbit coupling, and are between each band and the same band of the other spin at its k-point. A mean splitting is over a mesh of 251 k-points that is skewed to keep off the planes where symmetry allows no splitting. The largest splitting found in the top 1 eV of the filled states is 0.074 eV, between −0.79 and −0.72 eV from the valence top, at a point near k = (0.45, 0.29, 0.45). Bands are paired in order of energy, which understates a splitting where they cross. Here k is in the reciprocal axes of the conventional cell.", "The remaining notes are on the crystal's structure and ground state.", "The magnetic order is undecided, since the lowest states are too close to rank with confidence. The spins lie 7.7 Å or more apart and hardly couple, so they would be paramagnetic at all but the lowest temperatures.", "The gap depends on the order: in r²SCAN+U and on the same k-points, another state, with a net moment of 3.0 μB per formula unit, has a gap that is 0.10 eV narrower."]}, "run_times": {"this_property": ["r²SCAN+U single point with band energies (18 atoms, 64 k-points, bands at 125 k-points, spin-polarised): 1.9 min on 16 vCPUs (Intel Xeon).", "r²SCAN+U single point (18 atoms, 32 k-points, spin-polarised): 1.8 min on 4 vCPUs (Intel Xeon).", "r²SCAN+U single point, 5 runs (36 atoms, 16 k-points, spin-polarised): 67 s to 2.3 min each on 16 vCPUs (Intel Xeon), summing to 7.8 min.", "Together these used 2.7 vCPU-hours."]}}